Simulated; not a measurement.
{"formula": "Sr2Pd4PtSn3", "space_group": "P-4m2", "property": "Bader charges", "method": {"name": "r²SCAN, with Bader's analysis of the density", "program": "our DFT code", "known_error": "In our tests on over 100 crystals, our DFT code's and VASP's mean charges of an element differed by 0.01 e in the median, and by about 0.3 e at most, in perchlorates, where our DFT code's match a calculation with all the electrons."}, "notes": ["Sites are numbered by element in the order of the structure's list, and are given only where an element's atoms differ by 0.05 e or more.", "A Bader charge is not an oxidation state: in a salt it's usually smaller, and in an alloy it also counts how the atoms share the space.", "Our own script averages the atoms' charges, and gives any maximum of the density on a bond between two like atoms of a non-metal or metalloid to those atoms.", "Electrons between the atoms, as in an electride, count as an atom's unless the density has a maximum there.", "The values leave out spin–orbit coupling."], "values": {"mean_charges_e": {"Sr": 1.42, "Pd": -0.71, "Pt": -0.8, "Sn": 0.27}, "charges_of_unlike_sites_e": {"Pd1": -0.69, "Pd2": -0.68, "Pd3": -0.74, "Sn1": 0.38, "Sn2": 0.21}, "mean_basin_volumes_Å3": {"Sr": 19.0, "Pd": 22.7, "Pt": 24.7, "Sn": 23.0}}, "structure": {"cell": {"a": 4.441, "c": 11.284}, "sites": [["Sr", "2g", 0, 0.5, 0.2632], ["Pd", "1a", 0, 0, 0], ["Pd", "1b", 0.5, 0.5, 0], ["Pd", "2g", 0, 0.5, 0.6399], ["Pt", "1c", 0.5, 0.5, 0.5], ["Sn", "1d", 0, 0, 0.5], ["Sn", "2g", 0, 0.5, 0.8723]], "relaxed_in": "r²SCAN", "starting_structure": "a calculated one from the Alexandria database"}, "ground_state": {"method": "r²SCAN", "program": "our DFT code", "energy_above_hull_meV_per_atom": 80, "magnetic_order": "none"}, "run_times": {"this_property": ["Our DFT code, r²SCAN single point with Bader charges (10 atoms, 384 k-points): 43 s on 4 vCPUs (AMD EPYC)."]}}